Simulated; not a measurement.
{"formula": "CsRbCuF4", "space_group": "Cmcm", "property": "magnetic ground state among collinear orders", "method": {"name": "r²SCAN", "program": "dft", "known_error": "On insulators without a U in our tests, it told rightly whether a magnet has a net moment or is an antiferromagnet in 124 of 135, missed measured ordered moments by 0.4 μB on average, and gave an order to 9 of 22 that really have none. Its competing phases and elements may have used any of our builds. Put on one zero, their energies agreed within 0.13 meV per atom in nine of ten, but about one magnetic run in fifty ended in another state."}, "notes": ["The moments are spins alone, and a site's is that within a sphere whose radius is about 0.4 of its atom's shortest bond.", "A label such as F1 counts that element's sites, in the structure's order."], "caution": "Some of these results are doubtful; see the notes after them.", "values": {"magnetic_order": "antiferromagnetic", "kind_of_order_is_decided_in_this_method": true, "net_moment_μB_per_formula_unit": 0.0, "site_moments_μB": {"Cu": [0.75, -0.75], "F1": [0.06, -0.06], "F2": [0.06, -0.06], "F3": [0.04, -0.04, 0.0]}, "list_of_orders": [{"order": "the ground state's order (spins opposed in half of the Cu–Cu pairs at 4.27 Å, all at 6.04 Å and half at 7.46 Å)", "energy_meV_per_magnetic_atom": -3.3}, {"order": "spins opposed in half of the Cu–Cu pairs at 4.27 Å, half at 6.04 Å and half at 7.46 Å", "energy_meV_per_magnetic_atom": -2.3}, {"order": "spins opposed in half of the Cu–Cu pairs at 4.27 Å, half at 6.04 Å and none at 7.46 Å", "energy_meV_per_magnetic_atom": -2.2}, {"order": "spins opposed in half of the Cu–Cu pairs at 4.27 Å, half at 6.04 Å and all at 7.46 Å", "energy_meV_per_magnetic_atom": -2.2}, {"order": "parallel spins", "energy_meV_per_magnetic_atom": 0}, {"order": "spins opposed in all of the Cu–Cu pairs at 4.27 Å, none at 6.04 Å and all at 7.46 Å", "energy_meV_per_magnetic_atom": 0.1}]}, "structure": {"cell": {"a": 6.045, "b": 13.768, "c": 6.048}, "sites": [["Cs", "4c", 0, 0.1003, 0.25], ["Rb", "4c", 0, 0.3856, 0.25], ["Cu", "4c", 0, 0.7475, 0.25], ["F", "4c", 0, 0.6096, 0.25], ["F", "4c", 0, 0.8843, 0.25], ["F", "8d", 0.25, 0.25, 0]], "relaxed_in": "r²SCAN", "starting_structure": "a calculated one from the Alexandria database"}, "ground_state": {"method": "r²SCAN", "program": "dft", "energy_above_hull_meV_per_atom": 31}, "notes_on_the_results": {"notes": ["By their coarse meshes of k-points, the list's energies can be several meV off.", "Spins are opposed in half of the Cu–Cu pairs at 4.28 Å and in all at 6.05 Å. The spins form alternating (111) layers, 4.1 Å apart. The pairs that F bridges at over 140° are Cu–F–Cu at 4.28 Å (180°), half opposed.", "This is the lowest state found from nine collinear starts. The list's distances and energies, per Cu, are from rougher runs with fewer k-points, on the structure relaxed from parallel spins. With the two compared states relaxed and with the full k-points, this state lies 4.2 meV per Cu below parallel spins. The list leaves out further states, from 0.0 up. In the list, the state at 0 is a metal.", "In its magnetic order, a distortion strains the crystal by up to 0.6%, which is averaged out in the structure that is given.", "Without a U, the gap in r²SCAN of a compound with moments on an open d shell can be several times too narrow."]}}